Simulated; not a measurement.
{"formula": "K2CoF4", "space_group": "C2/m", "property": "refractive index and optical absorption", "method": {"name": "r²SCAN+U by independent particles, moved to HSE06's gap, without excitons, local fields, phonons or spin–orbit coupling", "program": "dft", "known_error": "We have no test on magnets, and in our tests on 54 other crystals with direct gaps over 1.2 eV, it missed the refractive index measured below the gap by 3% on average."}, "notes": ["In a magnet one shift for all transitions is crude, and those within an ion's own shell, which colour many such crystals, are missing.", "The onsets share the error of HSE06's gap. In our tests on 44 magnetic insulators of 3d metals, HSE06 missed the measured gap, mostly an edge of absorption, by 0.7 eV on average, and was usually too wide.", "The remaining notes are on the crystal's structure and ground state.", "In our tests on five chlorides and bromides, the gap in r²SCAN with a U was up to 1.5 eV too narrow. We have tested no fluoride, whose gap may be several eV too narrow.", "r²SCAN+U can choose the wrong magnetic order, or give one to a crystal that really has none.", "With a U, an order of the d orbitals can distort a crystal far more than it really does."], "values": {"refractive_index_at_long_wavelengths": 1.45, "electronic_permittivity": 2.11, "refractive_index_at_589_nm": 1.46, "birefringence_at_long_wavelengths": 0.003, "birefringence_at_589_nm": 0.003, "abbe_number": 81, "onset_of_direct_absorption_at_1_per_μm_eV": 6.59, "onset_above_band_gap_eV": 1.56, "onset_of_direct_absorption_at_10_per_μm_eV": 7.16, "direct_absorption_at_589_nm_per_μm": 0, "efficiency_of_an_ideal_solar_cell_0.5_μm_thick_by_direct_absorption_percent": 0.0}, "structure": {"cell": {"a": 5.738, "b": 5.749, "c": 7.132, "beta": 113.69}, "sites": [["K", "4i", 0.3528, 0, 0.7103], ["Co", "2a", 0, 0, 0], ["F", "4e", 0.25, 0.25, 0], ["F", "4i", 0.1527, 0, 0.3111]], "relaxed_in": "r²SCAN+U (U = 2.3 eV on Co)", "starting_structure": "a calculated one from the Materials Project"}, "ground_state": {"method": "r²SCAN+U", "program": "dft", "energy_above_hull_meV_per_atom": 0, "magnetic_order": "antiferromagnetic"}, "notes_on_the_results": {"notes": ["Every transition is moved up by 1.18 eV, which makes the least direct gap 5.07 eV, as in HSE06. The band gap in HSE06 is 5.03 eV, and without phonons nothing is absorbed between the two.", "The transition across r²SCAN+U's least direct gap is forbidden or nearly so: its Kane energy 2|p|²/m is under 0.01 eV. No transition at that point up to 3.0 eV higher has a mean Kane energy of 1 eV.", "Direct absorption that is under 1 per μm, but can still matter in a thick piece, begins at the least direct gap of 5.07 eV.", "Some polarisation reaches 1 per μm at 5.94 eV, and each has done so by 6.58 eV. But they don't all reach it at once until 7.49 eV.", "Up to 12 eV, the mean ε₂, smoothed, has peaks of 0.83 at 7.6 eV, 0.95 at 9.1 eV and 1.1 at 9.7 eV.", "The remaining notes are on the crystal's structure and ground state.", "The crystal's structure is within 0.1 Å of space group I4/mmm.", "The crystal's relaxation began in space group I4/mmm with 7 atoms in the primitive cell, and didn't keep that symmetry."]}, "run_times": {"this_property": ["HSE06 single point with band energies (14 atoms, 36 k-points, bands at 3 k-points, spin-polarised): 36 s on 16 vCPUs (AMD EPYC).", "r²SCAN+U single point with independent-particle optics, 2 runs (14 atoms, 192 k-points, spin-polarised): 31 s (1 k-point for the optics, 36 empty bands) and 7.6 min (56 empty bands) on 16 vCPUs (AMD EPYC).", "Together these used 2.3 vCPU-hours."]}}